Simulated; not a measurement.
{"formula": "RbCrMoF6", "space_group": "C2/c", "property": "orbital make-up of the electronic states", "method": {"name": "r²SCAN+U (U = 1 eV on Cr and 2.7 eV on Mo), with Löwdin's projections of the states", "program": "our DFT code", "known_error": "In our tests on eleven compounds of Cr to Ni, VASP's U, which acts on other orbitals than our DFT code's, gave the d states 1 to 9 points more of the valence edge, in one made the lowest empty state another band's, and moved the d states' centre up by up to 0.4 eV and the anion's p down by up to 0.6 in the five where those were compared, while another choice of orbitals often changes a share by 10 to 60% of itself."}, "notes": ["Our DFT code projects the states on free atoms' orbitals, made orthogonal by Löwdin's method, and our own script averages over energy, so counts and shares are approximate.", "A shell's centre is the mean energy of the middle 80% of its filled states, over all its element's atoms, and its marks are the means around their 10% and 90% points. Its count includes its share of the bonds, so a formally empty shell has one too.", "What a shell has below the lowest energy that is counted, as in the 2s bands of N, O and F, is left out, so its count can be short.", "Energies are from the valence-band top, and states are counted down to −12 eV, or −17 for Rb 4p. A shell may have gaps between its marks, so its centre is a mean and needn't be a level. Weight in a distant band can pull a mark far out, and the centre too.", "The U lowers the filled states of the shell that it acts on and raises the empty ones, so these figures depend on its size.", "The shares of the highest filled and the lowest empty state are means over any states that are degenerate with them. Those within 0.3 eV can differ, since a flatter band nearby can outweigh that state.", "The rest of the states lies in shells that aren't named, such as most elements' outer s, or in no orbital, as between the atoms. Most metals' empty p shells aren't projected on, so their neighbours' counts and shares take in part of that weight.", "These states are calculated without spin–orbit coupling, which would split Rb 4p.", "The remaining notes are on the crystal's structure and ground state.", "The gap in r²SCAN+U may be too narrow, but a U on Mo or W can also open a gap in a crystal that is really a metal.", "r²SCAN+U can choose the wrong magnetic order, or give one to a crystal that really has none.", "With a U, an order of the d orbitals can distort a crystal far more than it really does."], "caution": "The crystal's structure or ground state is in some doubt; see the notes after the results.", "structure": {"cell": {"a": 5.801, "b": 9.45, "c": 11.983, "beta": 91.69}, "sites": [["Rb", "4a", 0, 0, 0], ["Cr", "4e", 0, 0.3214, 0.25], ["Mo", "4e", 0, 0.6555, 0.25], ["F", "8f", 0.1323, 0.4819, 0.3419], ["F", "8f", 0.1569, 0.1986, 0.8503], ["F", "8f", 0.1873, 0.1716, 0.3315]], "relaxed_in": "r²SCAN+U (U = 1 eV on Cr and 2.7 eV on Mo)", "starting_structure": "a calculated one from the Alexandria database"}, "values": {"filled_shells": {"Rb 4p": {"electrons_per_atom": 6.0, "centre_eV": -10.75, "lower_mark_eV": -10.8, "upper_mark_eV": -10.4}, "Cr 3d": {"electrons_per_atom": 4.3, "centre_eV": -1.67, "lower_mark_eV": -6.5, "upper_mark_eV": 0.0}, "Mo 4d": {"electrons_per_atom": 3.8, "centre_eV": -4.09, "lower_mark_eV": -7.5, "upper_mark_eV": -1.7}, "F 2p": {"electrons_per_atom": 5.7, "centre_eV": -6.02, "lower_mark_eV": -7.3, "upper_mark_eV": -4.7}}, "shares_within_0.3_eV_of_the_valence_band_top_percent": {"Cr 3d": 81, "F 2p": 13, "Mo 4d": 1, "the rest": 6}, "shares_within_0.3_eV_of_the_conduction_band_bottom_percent": {"Cr 3d": 78, "F 2p": 12, "Mo 4d": 3, "the rest": 7}, "shares_of_the_highest_filled_state_percent": {"Cr 3d": 80, "F 2p": 13, "Mo 4d": 1, "the rest": 6}, "shares_of_the_lowest_empty_state_percent": {"Cr 3d": 76, "F 2p": 11, "Mo 4d": 5, "the rest": 7}}, "ground_state": {"method": "r²SCAN+U", "program": "our DFT code", "energy_above_hull_meV_per_atom": 91, "magnetic_order": "antiferromagnetic"}, "notes_on_the_results": {"notes": ["The highest energy at which Rb 4p holds most of the states is −10.65 eV, and the next band begins 2.90 eV above that.", "The remaining notes are on the crystal's structure and ground state.", "The crystal's relaxation began in space group P-31c with 18 atoms in the primitive cell, and didn't keep that symmetry.", "The lowest calculated mixture of competing phases rests on the fitted energy of Mo, with which that metal's compounds are usually off by 0.1 eV for each of its atoms, and seldom by over 0.3. Alloys and other metal-rich compounds of Mo are left out in r²SCAN+U, and one of them might lower the mixture.", "The electrons with a U may settle in several states, and this is the lowest that a search found in this cell."]}, "run_times": {"this_property": ["Our DFT code, r²SCAN+U single point with density of states (36 atoms, 45 k-points, 300-point k-mesh for the density of states, spin-polarised): 6.7 min on 16 vCPUs (Intel Xeon)."]}}